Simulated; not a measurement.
{"formula": "RbNi4(PO4)3", "space_group": "Pnnm", "property": "orbital make-up of the electronic states", "method": {"name": "r²SCAN+U (U = 2.4 eV on Ni), with Löwdin's projections of the states", "program": "our DFT code", "known_error": "In our tests on eleven compounds of Cr to Ni, VASP's U, which acts on other orbitals than our DFT code's, gave the d states 1 to 9 points more of the valence edge, in one made the lowest empty state another band's, and moved the d states' centre up by up to 0.4 eV and the anion's p down by up to 0.6 in the five where those were compared, while another choice of orbitals often changes a share by 10 to 60% of itself."}, "notes": ["Our DFT code projects the states on free atoms' orbitals, made orthogonal by Löwdin's method, and our own script averages over energy, so counts and shares are approximate.", "A shell's centre is the mean energy of the middle 80% of its filled states, over all its element's atoms, and its marks are the means around their 10% and 90% points. Its count includes its share of the bonds, so a formally empty shell has one too.", "What a shell has below the lowest energy that is counted, as in the 2s bands of N, O and F, is left out, so its count can be short.", "Energies are from the valence-band top, and states are counted down to −12 eV, or −17 for Rb 4p. A shell may have gaps between its marks, so its centre is a mean and needn't be a level. Weight in a distant band can pull a mark far out, and the centre too.", "The U lowers the filled states of the shell that it acts on and raises the empty ones, so these figures depend on its size.", "The shares of the highest filled and the lowest empty state are means over any states that are degenerate with them. Those within 0.3 eV can differ, since a flatter band nearby can outweigh that state.", "The rest of the states lies in shells that aren't named, such as most elements' outer s, or in no orbital, as between the atoms. Most metals' empty p shells aren't projected on, so their neighbours' counts and shares take in part of that weight.", "These states are calculated without spin–orbit coupling, which would split Rb 4p.", "The remaining notes are on the crystal's structure and ground state.", "In our tests on oxides of divalent Mn or Ni, the gap in r²SCAN with a U was mostly too narrow, by up to 1.8 eV.", "r²SCAN+U can choose the wrong magnetic order, or give one to a crystal that really has none."], "structure": {"cell": {"a": 9.491, "b": 16.373, "c": 6.178}, "sites": [["Rb", "4g", 0.1954, 0.0324, 0], ["Ni", "4g", 0.0322, 0.5923, 0], ["Ni", "4g", 0.4876, 0.6431, 0], ["Ni", "8h", 0.2463, 0.7954, 0.2499], ["P", "4g", 0.0484, 0.2221, 0], ["P", "4g", 0.2962, 0.4625, 0], ["P", "4g", 0.4634, 0.1631, 0], ["O", "4g", 0.1114, 0.3115, 0], ["O", "4g", 0.1132, 0.7731, 0], ["O", "4g", 0.1363, 0.4797, 0], ["O", "4g", 0.3676, 0.5445, 0], ["O", "4g", 0.3744, 0.8251, 0], ["O", "4g", 0.3902, 0.2518, 0], ["O", "8h", 0.0838, 0.6184, 0.2987], ["O", "8h", 0.1081, 0.1849, 0.2087], ["O", "8h", 0.157, 0.9082, 0.304]], "relaxed_in": "r²SCAN+U (U = 2.4 eV on Ni)", "starting_structure": "a calculated one from the Materials Project"}, "values": {"filled_shells": {"Rb 4p": {"electrons_per_atom": 6.0, "centre_eV": -8.77, "lower_mark_eV": -9.0, "upper_mark_eV": -8.0}, "Ni 3d": {"electrons_per_atom": 8.2, "centre_eV": -2.87, "lower_mark_eV": -5.5, "upper_mark_eV": -1.2}, "P 3p": {"electrons_per_atom": 1.1, "centre_eV": -5.74, "lower_mark_eV": -7.2, "upper_mark_eV": -2.6}, "O 2p": {"electrons_per_atom": 5.1, "centre_eV": -3.56, "lower_mark_eV": -7.1, "upper_mark_eV": -0.9}}, "shares_within_0.3_eV_of_the_valence_band_top_percent": {"O 2p": 61, "Ni 3d": 37, "the rest": 2}, "shares_within_0.3_eV_of_the_conduction_band_bottom_percent": {"Ni 3d": 86, "O 2p": 8, "P 3p": 1, "the rest": 4}, "shares_of_the_highest_filled_state_percent": {"O 2p": 60, "Ni 3d": 38, "the rest": 1}, "shares_of_the_lowest_empty_state_percent": {"Ni 3d": 85, "O 2p": 6, "P 3p": 2, "the rest": 8}, "other_spins_edge_below_the_valence_band_top_eV": 0.36, "other_spins_edge_above_the_conduction_band_bottom_eV": 0.21, "top_and_bottom_have_opposite_spins": true}, "ground_state": {"method": "r²SCAN+U", "program": "our DFT code", "energy_above_hull_meV_per_atom": 4, "magnetic_order": "ferrimagnetic"}, "notes_on_the_results": {"notes": ["The highest energy at which Rb 4p holds most of the states is −8.70 eV, with no empty range between that and the next filled states."]}, "run_times": {"this_property": ["Our DFT code, r²SCAN+U single point with density of states (80 atoms, 36 k-points, 216-point k-mesh for the density of states, spin-polarised): 19 min on 16 vCPUs (Intel Xeon)."]}}